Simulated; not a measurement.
{"formula": "KSr2IrH8", "space_group": "P-3m1", "property": "effective masses", "method": {"name": "r²SCAN without spin–orbit coupling or phonons, as the bare bands' conductivity masses, averaged over each edge's carriers at 300 K", "program": "The DFT code and BoltzTraP2 26.3.1", "known_error": "We have no test on the edges of a gap that may lie between d levels, whose masses depend strongly on the functional."}, "notes": ["A carrier's mass is the harmonic mean over directions.", "The distance to the next band is the least at one k-point, among the states within 0.1 eV of the edge.", "Spin–orbit coupling on its heavy atoms can change the masses markedly.", "Coordinates of k are in the reciprocal axes of the conventional cell.", "The remaining notes are on the crystal's structure and ground state.", "The gap in r²SCAN is typically 20 to 30% too narrow, by our tests."], "structure": {"cell": {"a": 5.097, "c": 7.1}, "sites": [["K", "1a", 0, 0, 0], ["Sr", "2d", "1/3", "2/3", 0.2959], ["Ir", "1b", 0, 0, 0.5], ["H", "2d", "1/3", "2/3", 0.9538], ["H", "6i", 0.1551, 0.8449, 0.6338]], "relaxed_in": "r²SCAN", "starting_structure": "a calculated one from the Alexandria database"}, "values": {"electron_mass_mₑ": 1.3, "electron_masses_by_direction_mₑ": {"in the ab plane": 1.0, "along c": 2.1}, "electron_density_of_states_mass_mₑ": 4.1, "effective_density_of_conduction_states_at_300_K_per_cm3": 2.1e+20, "conduction_bottom_at": "near k = (0, 0.46, 0.44)", "distance_to_the_next_conduction_band_eV": 1.18, "hole_mass_mₑ": 0.61, "hole_masses_by_direction_mₑ": {"in the ab plane": 0.49, "along c": 1.1}, "hole_density_of_states_mass_mₑ": 0.62, "effective_density_of_valence_states_at_300_K_per_cm3": 1.2e+19, "valence_top_at": "Γ", "distance_to_the_next_valence_band_eV": 2.3}, "ground_state": {"method": "r²SCAN", "program": "dft", "energy_above_hull_meV_per_atom": 79, "magnetic_order": "none"}, "run_times": {"this_property": ["r²SCAN single point with band energies, 2 runs (12 atoms, 72 k-points): 4 s (bands at 1 k-point) and 8 s (bands at 50 k-points) on 4 vCPUs (Intel Xeon).", "r²SCAN single point with band energies, 4 runs (12 atoms, 72 k-points): from 5 s (bands at 254 k-points) to 6 s (bands at 320 k-points) on 16 vCPUs (Intel Xeon), summing to 22 s.", "BoltzTraP2, band interpolation and Boltzmann transport (12 atoms, 2 bands, 528 irreducible k-points): 6 s on 4 vCPUs (Intel Xeon).", "Together these used 7.1 vCPU-minutes."]}}